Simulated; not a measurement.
{"material": "amorphous SiO₂/largely crystalline HfO₂ with an oxide layer of 50% Ca and 50% Sm", "family": "dipole layers between amorphous silica and largely crystalline hafnia", "design": {"dopant": "Sm", "codopant": "Ca", "share": 50}, "added_cations_1e14_per_cm2": {"Ca": 3.63, "Sm": 3.63}, "method": "Learned potentials made this structure. NEP89 quenched the two films, and PET-MAD relaxed them, and then, with every mass set to 25 u, melted the middle of the stack at 5000 K, held it at 3200 K for 4.5 ps, cooled it to 1400 K in 9 ps and then to 100 K, and relaxed it. r²SCAN in our DFT code at 500 eV (PAW, Γ point, dipole correction) then relaxed it for up to 12 steps, towards 0.12 eV/Å. Atoms tagged 0 stayed where the potentials put them, and those tagged 2 moved as one body. The undoped stacks' and crystalline oxides' values were calculated beforehand in our DFT code, with the same PAW files. A threshold shift is the vacuum step of a blank, which is the same stack with a layer of HfO₂, less this stack's. The learned potential is poor for open 4f shells, so it melted Y in place of Sm, and only the DFT relaxation tells the two apart. There Sm is trivalent, with its 4f electrons held in the core, so their levels are left out of the gap.", "check_against_measurements": "This method missed its check: for six elements, differences between mean shifts were 0.32 V off, where 0.25 was allowed and predicting no change gives 0.44. That supports a large change's direction, and not its size. The other quantities are unchecked. No measured shift was compared for Ca. No measured shift was compared for Sm.", "limits": "There is no silicon channel, gate metal or fixed charge, and the layer was put at the interface by hand. The potentials have no explicit long-range electrostatics. PET-MAD's energies favour large dipoles more than r²SCAN's do, so it probably exaggerates differences between layers. The slab's free faces can set its gap. The melt's height is fixed by an assumed volume for each oxide, which the added thickness mostly repeats.", "note": "This is one small glass. Its step scatters from glass to glass by 0.6 to 1.2 V, depending on the layer, so only the mean of many is a prediction. A state's shares are as our DFT code divides it among the atoms, and another division would give other shares.", "caution": "Some of these results are doubtful; see the notes after them.", "zero_of_the_shifts": "The blank only adds HfO₂ to HfO₂, which should shift nothing, yet its vacuum step lies 0.26 ± 0.05 V from that of the stack with no layer, for an unknown cause. So the zero of these shifts is unsure by about that much, and those from the blank were mostly more negative than the measured ones.", "threshold_shift_of_all_cells_V": {"mean": -0.645, "standard_error": 0.078, "cells": 128, "mean_from_the_stack_with_no_layer": -0.38}, "r2SCAN": {"vacuum_step_hafnia_less_silica_eV": 0.147, "slab_gap_eV": 4.02, "highest_filled_state_shares": {"O": 0.96, "Si": 0.0, "Hf": 0.04, "Sm": 0.0, "Ca": 0.0}, "lowest_empty_state_shares": {"O": 0.66, "Si": 0.14, "Hf": 0.06, "Sm": 0.09, "Ca": 0.05}, "threshold_shift_V": -0.921, "largest_force_left_eV_per_angstrom": 0.112, "dopants": {"Ca": {"effective_coordination_number": 4.28, "oxygen_bond_angstrom": 2.341, "share_of_its_oxygens_on_Si": 0.53, "share_of_its_oxygens_on_Hf": 0.59}, "Sm": {"effective_coordination_number": 5.42, "oxygen_bond_angstrom": 2.337, "share_of_its_oxygens_on_Si": 0.47, "share_of_its_oxygens_on_Hf": 0.63}}, "Si_O_Si_bridges": 42, "oxygens_on_one_Si": 12, "O_O_bonds": 0}, "structure_from_the_learned_potentials": {"cell_angstrom": [10.5, 10.5, 29.0], "elements": "O O O O O O Si O O O O Si O Si O O O O O O Si Si O O O Si O O Si Si O O Si O O O Si Si O O O Si O Si O Si O O O O O Si Si Si O O Si Si O Si O Si O Si O O O Si O O O Si O O O Hf O O O Hf Hf Hf O O O Hf Hf O O O O O O O O O O O Hf O O Hf O Hf O Hf O O Hf Hf O O Hf O O Hf Hf Hf O O O O O Hf Hf Hf O O O O O O Hf O O O Hf Hf O O Hf Hf O O Sm O O O Sm Ca O O Sm O Sm Ca O Ca O O Ca O", "tags": "100011010110110101000100011010111101001101001011100110001101101100100010121122221211212212122221111112212112212121122112222121111212211211122212111111111111111111", "positions_angstrom": [[9.979, 5.161, 12.513], [0.661, 9.747, 8.209], [6.392, 0.08, 5.944], [7.056, 6.276, 7.834], [0.008, 0.625, 15.687], [6.678, 4.402, 9.835], [3.548, 4.322, 8.456], [1.857, 9.429, 10.685], [1.014, 5.761, 5.586], [3.57, 8.504, 14.268], [6.07, 8.32, 13.073], [2.032, 4.522, 5.885], [4.002, 6.777, 12.192], [6.298, 9.458, 9.934], [0.21, 8.219, 6.091], [8.668, 2.064, 9.52], [8.786, 9.761, 6.934], [3.556, 5.356, 9.768], [6.623, 9.384, 8.358], [3.448, 2.837, 9.103], [7.683, 5.137, 8.765], [4.608, 7.517, 13.595], [4.848, 4.446, 7.486], [6.923, 8.059, 6.009], [3.56, 4.6, 5.233], [10.217, 6.403, 9.532], [4.828, 4.301, 11.772], [0.083, 6.417, 7.997], [0.473, 9.383, 9.808], [8.781, 2.547, 7.958], [7.096, 8.24, 10.65], [2.267, 4.853, 12.16], [3.293, 10.236, 10.552], [3.416, 0.838, 11.697], [0.452, 0.403, 5.831], [0.557, 2.961, 11.757], [10.4, 6.648, 6.387], [6.131, 1.59, 6.511], [0.689, 5.285, 10.191], [8.711, 7.557, 12.663], [1.228, 3.154, 5.436], [0.732, 4.533, 11.594], [7.602, 1.926, 7.071], [0.953, 1.858, 6.397], [10.445, 7.875, 10.101], [5.069, 4.354, 5.88], [8.71, 5.9, 9.779], [4.744, 9.42, 10.424], [8.612, 1.228, 12.222], [2.431, 1.623, 7.006], [10.278, 2.245, 7.451], [9.235, 10.112, 15.934], [8.578, 0.878, 10.652], [3.51, 1.493, 8.199], [5.62, 2.829, 5.56], [5.017, 1.381, 7.665], [7.174, 7.548, 12.097], [6.44, 4.513, 11.449], [8.871, 6.285, 5.901], [3.667, 5.4, 11.407], [9.78, 10.34, 10.342], [7.275, 6.494, 6.242], [6.722, 6.022, 11.959], [9.521, 6.42, 13.529], [2.263, 4.556, 7.497], [8.531, 4.134, 7.826], [7.022, 0.291, 10.547], [10.399, 9.663, 6.763], [6.222, 5.468, 5.487], [3.064, 0.186, 9.008], [7.832, 10.421, 15.136], [7.186, 9.444, 6.823], [0.419, 6.719, 14.313], [4.019, 10.217, 23.755], [0.095, 9.052, 19.586], [9.196, 0.051, 19.418], [9.256, 2.57, 21.753], [7.515, 7.777, 23.709], [7.521, 10.22, 23.757], [5.766, 3.818, 23.337], [4.215, 10.235, 18.542], [7.518, 1.16, 22.232], [7.91, 9.015, 19.75], [7.944, 1.509, 20.022], [4.017, 2.524, 23.704], [9.707, 6.728, 16.333], [4.021, 6.404, 22.231], [9.268, 0.04, 21.943], [9.87, 8.661, 15.658], [4.016, 4.968, 23.763], [3.58, 3.821, 19.309], [2.262, 2.564, 21.752], [0.522, 4.964, 23.767], [9.263, 7.818, 21.752], [5.77, 0.041, 21.94], [0.225, 4.808, 16.552], [5.867, 9.25, 17.996], [3.516, 3.628, 14.433], [4.304, 5.096, 18.022], [7.463, 6.544, 20.188], [9.34, 2.475, 17.936], [5.771, 9.069, 23.329], [5.764, 2.568, 21.749], [1.147, 5.38, 18.464], [7.516, 4.969, 23.767], [0.036, 2.612, 16.308], [0.856, 3.821, 19.746], [0.512, 2.522, 23.708], [9.265, 3.819, 23.342], [2.018, 8.171, 19.542], [5.77, 5.288, 21.947], [3.702, 1.03, 20.004], [7.518, 6.408, 22.237], [4.101, 8.688, 19.904], [9.414, 5.163, 18.954], [2.272, 9.066, 23.33], [0.522, 6.402, 22.234], [9.41, 3.273, 19.733], [2.852, 6.411, 19.12], [2.278, 7.813, 21.745], [7.511, 2.526, 23.71], [4.025, 7.775, 23.703], [9.27, 5.292, 21.955], [9.225, 7.295, 19.475], [4.018, 1.155, 22.23], [3.922, 2.25, 15.974], [0.59, 6.611, 20.176], [0.546, 7.211, 17.766], [0.336, 1.342, 20.041], [0.527, 7.772, 23.701], [0.766, 3.219, 14.44], [2.27, 5.286, 21.944], [9.269, 9.071, 23.335], [2.833, 1.007, 14.856], [4.94, 1.181, 17.328], [0.52, 10.213, 23.76], [6.097, 7.998, 19.609], [2.271, 2.371, 19.482], [5.21, 3.873, 16.711], [2.266, 0.038, 21.941], [0.517, 1.154, 22.234], [2.268, 3.818, 23.337], [5.716, 1.897, 14.874], [5.771, 7.817, 21.745], [9.215, 3.005, 13.289], [8.709, 10.442, 17.456], [2.543, 9.428, 17.87], [8.661, 2.714, 15.366], [2.428, 2.2, 13.099], [1.925, 9.53, 15.56], [5.166, 6.441, 14.672], [2.704, 5.308, 16.877], [7.114, 1.584, 16.599], [8.28, 7.281, 17.525], [1.914, 5.102, 14.923], [6.327, 7.701, 16.393], [8.53, 5.934, 14.719], [5.815, 4.281, 14.481], [7.188, 3.582, 12.504], [2.003, 2.362, 17.373], [6.551, 0.458, 13.316], [5.563, 6.608, 18.233]]}, "structure_after_r2SCAN": {"cell_angstrom": [10.5, 10.5, 29.0], "elements": "O O O O O O Si O O O O Si O Si O O O O O O Si Si O O O Si O O Si Si O O Si O O O Si Si O O O Si O Si O Si O O O O O Si Si Si O O Si Si O Si O Si O Si O O O Si O O O Si O O O Hf O O O Hf Hf Hf O O O Hf Hf O O O O O O O O O O O Hf O O Hf O Hf O Hf O O Hf Hf O O Hf O O Hf Hf Hf O O O O O Hf Hf Hf O O O O O O Hf O O O Hf Hf O O Hf Hf O O Sm O O O Sm Ca O O Sm O Sm Ca O Ca O O Ca O", "tags": "100011010110110101000100011010111101001101001011100110001101101100100010121122221211212212122221111112212112212121122112222121111212211211122212111111111111111111", "positions_angstrom": [[10.026, 5.071, 12.338], [0.661, 9.747, 8.209], [6.392, 0.08, 5.944], [7.056, 6.276, 7.834], [0.118, 0.582, 15.378], [6.675, 4.355, 9.771], [3.548, 4.322, 8.456], [1.859, 9.418, 10.669], [1.014, 5.761, 5.586], [3.618, 8.338, 14.202], [6.134, 8.195, 13.021], [2.032, 4.522, 5.885], [4.065, 6.711, 12.113], [6.286, 9.332, 9.92], [0.21, 8.219, 6.091], [8.633, 1.986, 9.493], [8.786, 9.761, 6.934], [3.574, 5.394, 9.702], [6.623, 9.384, 8.358], [3.448, 2.837, 9.103], [7.683, 5.137, 8.765], [4.685, 7.391, 13.528], [4.848, 4.446, 7.486], [6.923, 8.059, 6.009], [3.56, 4.6, 5.233], [10.243, 6.349, 9.53], [4.817, 4.202, 11.632], [0.083, 6.417, 7.997], [0.479, 9.327, 9.796], [8.781, 2.547, 7.958], [7.089, 8.09, 10.574], [2.31, 4.806, 12.059], [3.35, 10.109, 10.493], [3.665, 0.65, 11.641], [0.452, 0.403, 5.831], [0.662, 2.86, 11.565], [10.4, 6.648, 6.387], [6.131, 1.59, 6.511], [0.736, 5.196, 10.07], [8.76, 7.453, 12.544], [1.228, 3.154, 5.436], [0.797, 4.433, 11.468], [7.602, 1.926, 7.071], [0.953, 1.858, 6.397], [10.517, 7.804, 10.118], [5.069, 4.354, 5.88], [8.726, 5.873, 9.778], [4.713, 9.19, 10.275], [8.641, 1.083, 12.16], [2.431, 1.623, 7.006], [10.278, 2.245, 7.451], [9.415, 10.012, 15.729], [8.542, 0.77, 10.598], [3.51, 1.493, 8.199], [5.62, 2.829, 5.56], [5.017, 1.381, 7.665], [7.214, 7.413, 12.027], [6.433, 4.396, 11.388], [8.871, 6.285, 5.901], [3.707, 5.355, 11.331], [9.729, 10.227, 10.27], [7.275, 6.494, 6.242], [6.756, 5.885, 11.934], [9.59, 6.309, 13.379], [2.263, 4.556, 7.497], [8.531, 4.134, 7.826], [6.986, 0.166, 10.556], [10.399, 9.663, 6.763], [6.222, 5.468, 5.487], [3.064, 0.186, 9.008], [7.971, 10.265, 15.016], [7.186, 9.444, 6.823], [0.495, 6.623, 14.114], [4.18, 9.987, 23.516], [0.275, 8.829, 19.38], [9.406, -0.154, 19.251], [9.416, 2.34, 21.515], [7.676, 7.547, 23.471], [7.682, 9.99, 23.519], [5.927, 3.588, 23.099], [4.366, 10.036, 18.333], [7.678, 0.929, 21.994], [8.088, 8.832, 19.55], [8.098, 1.317, 19.739], [4.177, 2.294, 23.466], [9.951, 6.628, 16.152], [4.182, 6.174, 21.993], [9.429, -0.19, 21.705], [10.115, 8.58, 15.492], [4.176, 4.737, 23.524], [3.77, 3.593, 19.169], [2.422, 2.334, 21.514], [0.682, 4.734, 23.528], [9.424, 7.588, 21.513], [5.931, -0.189, 21.702], [0.435, 4.703, 16.365], [6.061, 9.117, 17.769], [3.772, 3.537, 14.298], [4.54, 4.904, 17.943], [7.62, 6.345, 19.952], [9.526, 2.353, 17.751], [5.931, 8.839, 23.091], [5.925, 2.337, 21.511], [1.359, 5.172, 18.277], [7.677, 4.739, 23.528], [0.222, 2.544, 16.134], [1.019, 3.631, 19.551], [0.672, 2.292, 23.469], [9.426, 3.589, 23.103], [2.195, 7.97, 19.322], [5.93, 5.058, 21.709], [3.857, 0.816, 19.798], [7.679, 6.177, 21.999], [4.276, 8.51, 19.686], [9.59, 4.998, 18.725], [2.433, 8.836, 23.091], [0.683, 6.171, 21.996], [9.573, 3.128, 19.539], [3.073, 6.208, 18.955], [2.438, 7.583, 21.507], [7.671, 2.296, 23.471], [4.186, 7.545, 23.464], [9.43, 5.062, 21.716], [9.393, 7.097, 19.281], [4.179, 0.925, 21.991], [4.096, 2.148, 15.849], [0.776, 6.401, 19.94], [0.837, 7.034, 17.536], [0.524, 1.128, 19.828], [0.687, 7.542, 23.463], [0.942, 3.185, 14.276], [2.43, 5.056, 21.706], [9.43, 8.84, 23.096], [3.009, 0.914, 14.735], [5.037, 1.066, 17.224], [0.68, 9.983, 23.522], [6.284, 7.846, 19.401], [2.433, 2.166, 19.301], [5.492, 3.703, 16.646], [2.427, -0.192, 21.702], [0.678, 0.924, 21.996], [2.428, 3.588, 23.099], [5.869, 1.777, 14.797], [5.932, 7.586, 21.507], [9.297, 2.904, 13.193], [8.997, 10.297, 17.284], [2.689, 9.264, 17.664], [8.775, 2.687, 15.292], [2.619, 2.143, 12.939], [2.028, 9.475, 15.405], [5.225, 6.274, 14.559], [2.958, 4.985, 16.775], [7.291, 1.476, 16.667], [8.511, 7.161, 17.326], [2.207, 5.113, 14.746], [6.56, 7.558, 16.205], [8.62, 5.812, 14.58], [6.098, 4.151, 14.486], [7.177, 3.417, 12.385], [2.102, 2.221, 17.198], [6.638, 0.365, 13.284], [5.76, 6.471, 18.017]]}, "notes_on_the_results": {"known_limit": "Where our DFT code holds a lanthanide's 4f shell in the core, it uses pslibrary's PAW files with an added f projector. That projector was set by agreement with VASP, so a repeat in VASP isn't wholly independent. "}, "run_times": ["melt and quench of 2 cells with the learned potential PET-MAD, 64 runs (162 atoms): 2,143 to 5,808 s each on 4 vCPUs (AMD EPYC, Intel Xeon).", "r²SCAN relaxation in our DFT code, 128 runs (162 atoms): 126 to 911 s each on 16 vCPUs (AMD EPYC, Intel Xeon).", "HSE06 single point in our DFT code, 4 runs (162 atoms): 661 to 1,191 s each on 16 vCPUs (AMD EPYC, Intel Xeon)."]}